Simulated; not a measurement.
{"formula": "Tb(OH)2Br", "space_group": "P2_1/m", "property": "refractive index and optical absorption", "method": {"name": "r²SCAN+rVV10 by independent particles, moved to HSE06's gap, without excitons, local fields, phonons or spin–orbit coupling", "program": "our DFT code", "known_error": "We have no test with 4f electrons held in the core, and in our tests on 54 other crystals with direct gaps over 1.2 eV, it missed the refractive index measured below the gap by 3% on average."}, "notes": ["The 4f electrons of Tb are held in the core, so every transition from or to them is missing, and the real crystal can absorb light below these onsets.", "The remaining notes are on the crystal's structure and ground state.", "Tb is calculated as trivalent, with its 4f electrons held in the core, so their moment and levels are left out. Its PAW file is pslibrary's, regenerated with an added f projector that was set by agreement with VASP.", "Tb's filled 4f level can really lie above the anions' bands, and narrow the gap greatly.", "The gap in r²SCAN+rVV10 is usually too narrow, unless a real 4f level lies inside it."], "caution": "The crystal's structure or ground state is in some doubt; see the notes after the results.", "values": {"refractive_index_at_long_wavelengths": 1.9, "electronic_permittivity": 3.61, "refractive_index_at_589_nm": 1.93, "refractive_index_at_589_nm_by_polarisation": {"perpendicular to the bc plane": 1.89, "along b": 1.94, "along c": 1.96}, "birefringence_at_long_wavelengths": 0.074, "birefringence_at_589_nm": 0.077, "abbe_number": 42, "onset_of_direct_absorption_at_1_per_μm_eV": 5.97, "onset_above_band_gap_eV": 0.77, "onset_of_direct_absorption_at_10_per_μm_eV": 6.32, "direct_absorption_at_589_nm_per_μm": 0, "efficiency_of_an_ideal_solar_cell_0.5_μm_thick_by_direct_absorption_percent": 0.0}, "structure": {"cell": {"a": 6.164, "b": 3.716, "c": 6.895, "beta": 108.81}, "sites": [["Tb", "2e", 0.207, 0.25, 0.3877], ["O", "2e", 0.0554, 0.25, 0.6561], ["O", "2e", 0.6044, 0.25, 0.4195], ["H", "2e", 0.1617, 0.25, 0.7947], ["H", "2e", 0.6186, 0.25, 0.2837], ["Br", "2e", 0.7289, 0.25, 0.9338]], "relaxed_in": "r²SCAN+rVV10", "starting_structure": "a calculated one, made by putting other elements into a structure from the Materials Project or the Crystallography Open Database and relaxing it with the learned potential PET-OMat"}, "ground_state": {"method": "r²SCAN+rVV10", "program": "our DFT code", "energy_above_hull_meV_per_atom": 0, "magnetic_order_without_4f_moments": "none"}, "notes_on_the_results": {"notes": ["Every transition is moved up by 0.80 eV, which makes the least direct gap 5.21 eV, as in HSE06. That is also its band gap.", "The transition across r²SCAN+rVV10's least direct gap, at Γ, is forbidden or nearly so: its Kane energy 2|p|²/m is under 0.01 eV. The first transition at that point whose mean Kane energy is 1 eV or more lies 0.75 eV higher.", "Direct absorption that is under 1 per μm, but can still matter in a thick piece, begins at the least direct gap of 5.21 eV.", "Some polarisation reaches 1 per μm at 5.90 eV, and at 6.39 eV all of them do, a spread of 0.49 eV. The first polarisation lies along b and the last along c, 90° apart.", "Up to 12 eV, the mean ε₂, smoothed by 0.1 eV, has peaks of 6.2 at 8.4 eV and 5.0 at 9.7 eV.", "The onsets share the error of HSE06's gap. In our tests on crystals other than halides to which it gave 4 to 6 eV, HSE06 missed 14 measured band gaps by 0.4 eV on average, nearly always too narrow, and 28 edges of absorption by as much, either way.", "The remaining notes are on the crystal's structure and ground state.", "The crystal's strongest bonds, judged by their lengths, formed layers before its relaxation, and now form a three-dimensional network."]}, "run_times": {"this_property": ["Our DFT code, HSE06 single point with band energies (12 atoms, 45 k-points, bands at 2 k-points): 30 s on 16 vCPUs (Intel Xeon).", "Our DFT code, r²SCAN+rVV10 single point with independent-particle optics (12 atoms, 120 k-points, 76 bands, k·p interpolation between the k-points): 34 s on 4 vCPUs (Intel Xeon).", "Our DFT code, r²SCAN+rVV10 single point with independent-particle optics (12 atoms, 120 k-points, 1 k-point for the optics, 31 empty bands): 14 s on 4 vCPUs (Intel Xeon).", "Together these used 11 vCPU-minutes."]}}